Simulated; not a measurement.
{"fragment": "cyclo[CH(SiI2)CHCHCHCH]", "formula": "SiC5H5I2", "face": "ScSi(010)", "about": "Part of a network of reactions for the thermal atomic layer deposition of ScSi on itself. The slab was cut from the crystal at rev-vdW-DF2's lattice (a = 3.975, b = 9.870, c = 3.658 Å), and is 7.6 Å thick, with its lowest 50% of atoms held and Sc and Si outermost. In rev-vdW-DF2 it had the lowest surface energy of 26 endings of 9 low-index faces that aren't polar, each in its smallest cell, at chemical potentials midway between those of the film's equilibria with its two neighbouring solids. In rev-vdW-DF2's tests of this slab with Cl, CO and an adatom, a finer k-mesh than the energies' moved an energy of adsorption by up to 0.01 eV (0.6%), a wider cell (where the site was the same) by 0.007 eV (0.3%), and more held layers by 0.02 eV (1.1%), where the percentages are of those energies' mean size. Its low work function can bring the program's warning of density in the vacuum, but 7.5 Å more vacuum moved the energies of HN(CH₃)₂, CH₃ and Br by at most 0.001 eV (0.1% of their binding).", "method": "Plane-wave PAW DFT. rev-vdW-DF2 made the structures and vibrations, from starts that learned potentials proposed, and r²SCAN+rVV10, optB88-vdW and RPBE are single points on those structures. optB88-vdW is close kin to rev-vdW-DF2, so their agreement shows little, and RPBE has no dispersion, so it binds large fragments too weakly. A star marks what is adsorbed. Each fragment is alone in its cell on a clean face, where a film that grows is crowded and rough. Energies are electronic, with no zero-point energy unless they say so. The slab is Sc32Si32, with its lowest 32 atoms held, in a cell of 1.16 nm² by 27.5 Å, with a dipole correction. Its k-mesh is 2×2 shifted for structures and 3×3 for energies, which are extrapolated from a Gaussian smearing of 0.2 eV. Each energy had a search for lower electronic states. rev-vdW-DF2's also tested for a magnet, and the other methods have spin only where it found one. Free molecules and solids were relaxed in rev-vdW-DF2 too, in cells and meshes of their own, and each method has one cutoff for them and the slab. Atoms count as bonded within 1.22 times the sum of their covalent radii plus 0.1 Å, and hollows of different stacking aren't told apart. Wavenumbers are with the slab held still, so by the reduced mass the stretch of a bond to one of its atoms is too low, by up to about half where that atom is much the lighter.", "search": "The learned potential PET-MAD relaxed 112 starts, which were made by docking it at random sites. It then tried 96 changes to the lowest. Another learned potential relaxed 144 more starts. DFT relaxed 5 of the proposed structures.", "known_errors": ["Against 9 binding energies of H, O and small molecules on Ru, Rh and Ir, derived from measurements, the mean absolute error was 0.33 eV (29% of the mean size) in rev-vdW-DF2, 0.49 (43%) in r²SCAN+rVV10, 0.33 (29%) in optB88-vdW and 0.29 (25%) in RPBE. In rev-vdW-DF2, all of them were too strong. RPBE's error is mostly that of NH₃ and two alkanes, which it binds too weakly or not at all. In rev-vdW-DF2, 7 differences between them of over 0.2 eV (0.61 on average) were 25% off, and 100% had the right sign. So rev-vdW-DF2 missed our pass mark (0.2 eV and 25%, with differences under 50% off and 85% right in sign). Trends between faces are barely tested. No measured case had a halogen, a precursor or a large ligand, or was on Mo or a compound.", "A random 75 early fragments were searched again, about three times as hard and from another seed. In rev-vdW-DF2 that found a state over 0.1 eV lower (3% of a mean formation energy) in 6 of them, by at most 0.8 eV. The larger ones among them had had about 50 to 65 starts on PET-MAD, where later ones have 112."], "first_starts_that_became_something_else_on_PET-MAD": {"cyclo[CH(Si)CHCHCHCH]* + 2 I*": 49, "(Cp)* + 2 I* + Si*": 14, "[I][Si]1[CH]2[CH][CH][CH][CH]21* + I*": 7, "cyclo[C(SiH)CHCHCHCH]* + 2 I*": 5, "others": 7}, "formation_energy_eV": {"reaction": "2 HI(g) + SiH4(g) + 5 CH4(g) → cyclo[CH(SiI2)CHCHCHCH]* + 10.5 H2(g)", "rev-vdW-DF2": 1.6, "r²SCAN+rVV10": 2.37, "optB88-vdW": 1.36, "RPBE": 4.22, "range": "2.86 eV, 120% of their mean size (1.01 eV without RPBE)", "signs": "agree"}, "in_rev-vdW-DF2": {"bonded": "I to 1 Sc (×2); C to 1 Sc (×5); H to 1 Sc", "bonds_to_the_slab_Å": {"I1–Sc(s)": [2.96], "I3–Sc(s)": [2.96], "C4–Sc(s)": [2.43], "H5–Sc(s)": [2.26], "C6–Sc(s)": [2.44], "C8–Sc(s)": [2.62], "C10–Sc(s)": [2.62], "C12–Sc(s)": [2.45]}, "own_bonds_Å": {"I1–Si2": 2.75, "Si2–I3": 2.77, "Si2–C4": 1.96, "C4–H5": 1.17, "C4–C6": 1.5, "C6–C8": 1.43, "C8–C10": 1.41, "C4–C12": 1.49, "C10–C12": 1.41}, "bader_charge_e": -1.42, "bader_charges_e": {"I1": -0.55, "Si2": 0.97, "I3": -0.56, "C4": -0.66, "C6": -0.26, "C8": -0.11, "C10": -0.1, "C12": -0.21}, "work_function_eV": {"clean": 2.93, "with_it": 3.72}, "d_band_centre_of_the_bonded_atoms_when_clean_eV": 1.38, "largest_move_of_a_slab_atom_Å": 0.4, "wavenumbers_cm-1": "18 36 44 63 78 81 84 136 165 173 199 222 240 252 382 556 658 682 703 764 799 813 867 916 966 1013 1039 1061 1069 1133 1230 1315 1393 1402 2166 2987 3110 3123 3134", "poses_and_their_eV_above_it_on_the_structures_mesh": [["I to 1 Sc (×2); C to 1 Sc (×5); H to 1 Sc", 0.0], ["I to 1 Sc; I to 2 Sc; C to 1 Sc (×5); H to 1 Sc", 0.12], ["I to 2 Sc; Si to 1 Sc; I to 1 Sc", 0.32]], "structure_Å": "I1 0.00 0.00 2.93; Si2 -2.55 0.08 3.96; I3 -3.34 -2.41 3.02; C4 -3.19 1.17 2.46; H5 -2.65 0.70 1.53; C6 -4.68 1.17 2.32; H7 -5.29 0.27 2.46; C8 -5.14 2.50 2.58; H9 -6.18 2.79 2.65; C10 -4.03 3.35 2.77; H11 -4.09 4.42 2.96; C12 -2.84 2.61 2.65; H13 -1.83 2.97 2.82; Sc(s) -0.69 -0.31 0.07; Sc(s) -3.21 -2.96 0.11; Sc(s) -3.73 2.31 0.38"}, "doubts": ["Some of these results are doubtful; see the notes after them."], "notes_on_the_results": {"doubts": ["In DFT 1 of its 5 starts didn't stay whole, and the lowest of those became cyclo[CH(Si)CHCHCHCH]* + 2 I*, so this minimum may be a high and short-lived one, whose energy is no guide to how strongly the face binds it."]}, "run_times": ["a search for a fragment's poses with the learned potential PET-MAD (77 atoms): 860 s on 16 vCPUs (AMD EPYC).", "relaxations with a learned potential, and not DFT (77 atoms): 33 s on one shared H100.", "rev-vdW-DF2 relaxation of a slab, 6 runs (64 to 77 atoms): 66 to 744 s each on 16 vCPUs (AMD EPYC, Intel Xeon).", "rev-vdW-DF2 single point on a slab, with a search for lower electronic states, 3 runs (64 to 77 atoms): 44 to 1,104 s each on 16 vCPUs (Intel Xeon).", "r²SCAN+rVV10 single point on a slab, with a search for lower electronic states, 2 runs (64 to 77 atoms): 198 to 309 s each on 16 vCPUs (Intel Xeon).", "optB88-vdW single point on a slab, with a search for lower electronic states, 2 runs (64 to 77 atoms): 57 to 84 s each on 16 vCPUs (Intel Xeon).", "RPBE single point on a slab, with a search for lower electronic states, 2 runs (64 to 77 atoms): 38 to 68 s each on 16 vCPUs (AMD EPYC, Intel Xeon).", "rev-vdW-DF2 force constants of an adsorbate by finite differences in the DFT code, 3 runs (77 atoms): 306 to 691 s each on 16 vCPUs (AMD EPYC)."]}